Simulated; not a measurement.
{"formula": "CrF4", "space_group": "P4_2/mnm", "property": "Bader charges", "method": {"name": "r²SCAN+U+rVV10 (U = 1 eV on Cr), with Bader's analysis of the density", "program": "our DFT code", "known_error": "In our tests on over 100 crystals, our DFT code's and VASP's mean charges of an element differed by 0.01 e in the median, and by about 0.3 e at most, in perchlorates, where our DFT code's match a calculation with all the electrons."}, "notes": ["Sites are numbered by element in the order of the structure's list, and are given only where an element's atoms differ by 0.05 e or more.", "A Bader charge is not an oxidation state: in a salt it's usually smaller, and in an alloy it also counts how the atoms share the space.", "Our own script averages the atoms' charges, and gives any maximum of the density on a bond between two like atoms of a non-metal or metalloid to those atoms.", "The remaining notes are on the crystal's structure and ground state.", "A real form can lie above another if it is made at high pressure or temperature. DFT can also misrank two forms, as r²SCAN puts rutile above anatase, and hcp Co above bcc.", "In our tests on five chlorides and bromides, the gap in r²SCAN with a U was up to 1.5 eV too narrow. We have tested no fluoride, whose gap may be several eV too narrow.", "r²SCAN+U+rVV10 can choose the wrong magnetic order, or give one to a crystal that really has none."], "caution": "The crystal's structure or ground state is in some doubt; see the notes after the results.", "values": {"mean_charges_e": {"Cr": 2.32, "F": -0.58}, "charges_of_unlike_sites_e": {"F1": -0.66, "F2": -0.67, "F3": -0.49}, "mean_basin_volumes_Å3": {"Cr": 6.5, "F": 13.2}}, "structure": {"cell": {"a": 7.936, "c": 3.78}, "sites": [["Cr", "4f", 0.1388, 0.1388, 0], ["F", "4g", 0.1029, 0.8971, 0], ["F", "4g", 0.3695, 0.6305, 0], ["F", "8i", 0.1122, 0.3511, 0]], "relaxed_in": "r²SCAN+U+rVV10 (U = 1 eV on Cr)", "starting_structure": "a calculated one from the Materials Project"}, "ground_state": {"method": "r²SCAN+U+rVV10", "program": "our DFT code", "energy_above_hull_meV_per_atom": 10, "magnetic_order": "antiferromagnetic"}, "notes_on_the_results": {"notes": ["The remaining notes are on the crystal's structure and ground state.", "The crystal lies 10 meV per atom above another structure of this formula, a measured one (COD 1535142) in space group C2/c."]}, "run_times": {"this_property": ["Our DFT code, r²SCAN+U+rVV10 single point with Bader charges (40 atoms, 96 k-points, spin-polarised): 64 s on 16 vCPUs (AMD EPYC)."]}}